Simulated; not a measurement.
{"formula": "Sr2LaTaN4", "space_group": "Pmn2_1", "property": "infrared spectrum", "method": {"name": "r²SCAN, from the harmonic vibrations at Γ and the Born charges", "program": "dft", "known_error": "In our tests of r²SCAN on 200 measured infrared and Raman lines of 41 crystals, half of the frequencies were within 1.6% and nine in ten within 7%, soft ones worst, but no intensity was compared with a measurement."}, "notes": ["By symmetry, the optical modes are 10A2, seen in Raman spectra alone; and 13A1 + 9B1 + 13B2, seen in both Raman and infrared spectra.", "Only a few kinds of bond are examined in naming a mode's motion, so it may also stretch others.", "The lines are at their harmonic, transverse frequencies. Stability away from Γ wasn't calculated. Intensities are areas, averaged over directions and for a mole of the formula as it's written. A relative one has the largest as 100, and is null where symmetry forbids the line. Brackets give the direction of the field that is absorbed. Only the main shares of the kinetic energy are given.", "The values leave out spin–orbit coupling.", "The remaining notes are on the crystal's structure and ground state.", "The gap in r²SCAN is typically 20 to 30% too narrow, by our tests."], "structure": {"cell": {"a": 7.745, "b": 7.073, "c": 5.701}, "sites": [["Sr", "4b", 0.2449, 0.167, 0], ["La", "2a", 0, 0.3609, 0.4941], ["Ta", "2a", 0, 0.6735, 0.9721], ["N", "2a", 0, 0.405, 0.0621], ["N", "2a", 0, 0.6662, 0.6345], ["N", "4b", 0.2183, 0.8053, 0.0495]], "relaxed_in": "r²SCAN", "starting_structure": "a calculated one from the Alexandria database"}, "values": {"infrared_active_lines": 35, "strongest_line_cm-1": 561, "its_intensity_km_per_mol": 2286, "total_intensity_km_per_mol": 8917, "highest_polar_longitudinal_frequency_cm-1": 797, "lines": [{"frequency_cm-1": 54, "symmetry": "A2", "relative_intensity": null, "raman_active": true, "kinetic_energy": "La 36%, Sr 26%, Ta 26%"}, {"frequency_cm-1": 91, "symmetry": "A2", "relative_intensity": null, "raman_active": true, "kinetic_energy": "Sr 67%, La 17%"}, {"frequency_cm-1": 93, "symmetry": "A1 (∥ c)", "relative_intensity": 0, "raman_active": true, "kinetic_energy": "La 63%, Sr 18%"}, {"frequency_cm-1": 102, "symmetry": "B2 (∥ b)", "relative_intensity": 0, "raman_active": true, "kinetic_energy": "La 53%, Ta 38%"}, {"frequency_cm-1": 107, "symmetry": "B1 (∥ a)", "relative_intensity": 0, "raman_active": true, "kinetic_energy": "Sr 69%, La 20%"}, {"frequency_cm-1": 108, "symmetry": "A1 (∥ c)", "relative_intensity": 0, "raman_active": true, "kinetic_energy": "Ta 52%, Sr 31%", "motion": "shifts TaN₄ groups"}, {"frequency_cm-1": 112, "symmetry": "B2 (∥ b)", "relative_intensity": 0, "raman_active": true, "kinetic_energy": "Sr 35%, Ta 33%, La 24%"}, {"frequency_cm-1": 117, "symmetry": "A2", "relative_intensity": null, "raman_active": true, "kinetic_energy": "Sr 76%, La 16%"}, {"frequency_cm-1": 133, "symmetry": "B1 (∥ a)", "relative_intensity": 0, "raman_active": true, "kinetic_energy": "Sr 69%, La 25%"}, {"frequency_cm-1": 134, "symmetry": "A2", "relative_intensity": null, "raman_active": true, "kinetic_energy": "Sr 59%, Ta 27%"}, {"frequency_cm-1": 144, "symmetry": "A1 (∥ c)", "relative_intensity": 4, "raman_active": true, "kinetic_energy": "La 71%, Sr 20%"}, {"frequency_cm-1": 147, "symmetry": "B1 (∥ a)", "relative_intensity": 2, "raman_active": true, "kinetic_energy": "Sr 86%"}, {"frequency_cm-1": 150, "symmetry": "A1 (∥ c)", "relative_intensity": 12, "raman_active": true, "kinetic_energy": "Sr 55%, Ta 35%"}, {"frequency_cm-1": 155, "symmetry": "B2 (∥ b)", "relative_intensity": 0, "raman_active": true, "kinetic_energy": "La 54%, Sr 31%"}, {"frequency_cm-1": 168, "symmetry": "B2 (∥ b)", "relative_intensity": 1, "raman_active": true, "kinetic_energy": "Sr 82%"}, {"frequency_cm-1": 172, "symmetry": "A2", "relative_intensity": null, "raman_active": true, "kinetic_energy": "Sr 56%, Ta 20%, La 19%"}, {"frequency_cm-1": 172, "symmetry": "B1 (∥ a)", "relative_intensity": 14, "raman_active": true, "kinetic_energy": "Ta 40%, Sr 28%, La 22%"}, {"frequency_cm-1": 175, "symmetry": "B2 (∥ b)", "relative_intensity": 6, "raman_active": true, "kinetic_energy": "Ta 38%, Sr 38%, La 18%"}, {"frequency_cm-1": 182, "symmetry": "A1 (∥ c)", "relative_intensity": 0, "raman_active": true, "kinetic_energy": "Sr 75%, Ta 21%"}, {"frequency_cm-1": 196, "symmetry": "A1 (∥ c)", "relative_intensity": 5, "raman_active": true, "kinetic_energy": "Sr 65%, La 25%"}, {"frequency_cm-1": 200, "symmetry": "B2 (∥ b)", "relative_intensity": 1, "raman_active": true, "kinetic_energy": "Sr 75%"}, {"frequency_cm-1": 269, "symmetry": "A2", "relative_intensity": null, "raman_active": true, "kinetic_energy": "N 89%", "motion": "turns TaN₄ groups"}, {"frequency_cm-1": 271, "symmetry": "B1 (∥ a)", "relative_intensity": 6, "raman_active": true, "kinetic_energy": "N 86%", "motion": "turns TaN₄ groups"}, {"frequency_cm-1": 276, "symmetry": "B2 (∥ b)", "relative_intensity": 0, "raman_active": true, "kinetic_energy": "N 91%", "motion": "turns TaN₄ groups"}, {"frequency_cm-1": 288, "symmetry": "A1 (∥ c)", "relative_intensity": 3, "raman_active": true, "kinetic_energy": "N 89%", "motion": "turns TaN₄ groups"}, {"frequency_cm-1": 300, "symmetry": "A2", "relative_intensity": null, "raman_active": true, "kinetic_energy": "N 90%", "motion": "turns TaN₄ groups"}, {"frequency_cm-1": 319, "symmetry": "B1 (∥ a)", "relative_intensity": 0, "raman_active": true, "kinetic_energy": "N 99%", "motion": "turns TaN₄ groups"}, {"frequency_cm-1": 330, "symmetry": "A1 (∥ c)", "relative_intensity": 30, "raman_active": true, "kinetic_energy": "N 86%", "motion": "bends TaN₄ groups"}, {"frequency_cm-1": 368, "symmetry": "B2 (∥ b)", "relative_intensity": 0, "raman_active": true, "kinetic_energy": "N 88%", "motion": "bends TaN₄ groups"}, {"frequency_cm-1": 376, "symmetry": "B1 (∥ a)", "relative_intensity": 16, "raman_active": true, "kinetic_energy": "N 95%", "motion": "bends TaN₄ groups"}, {"frequency_cm-1": 382, "symmetry": "A2", "relative_intensity": null, "raman_active": true, "kinetic_energy": "N 96%", "motion": "bends TaN₄ groups"}, {"frequency_cm-1": 388, "symmetry": "A1 (∥ c)", "relative_intensity": 5, "raman_active": true, "kinetic_energy": "N 97%", "motion": "bends TaN₄ groups"}, {"frequency_cm-1": 411, "symmetry": "B2 (∥ b)", "relative_intensity": 36, "raman_active": true, "kinetic_energy": "N 94%", "motion": "bends TaN₄ groups"}, {"frequency_cm-1": 460, "symmetry": "B1 (∥ a)", "relative_intensity": 13, "raman_active": true, "kinetic_energy": "N 96%", "motion": "bends TaN₄ groups"}, {"frequency_cm-1": 468, "symmetry": "A2", "relative_intensity": null, "raman_active": true, "kinetic_energy": "N 97%", "motion": "bends TaN₄ groups"}, {"frequency_cm-1": 476, "symmetry": "B2 (∥ b)", "relative_intensity": 0, "raman_active": true, "kinetic_energy": "N 97%", "motion": "bends TaN₄ groups"}, {"frequency_cm-1": 499, "symmetry": "A1 (∥ c)", "relative_intensity": 0, "raman_active": true, "kinetic_energy": "N 98%", "motion": "bends TaN₄ groups"}, {"frequency_cm-1": 561, "symmetry": "B1 (∥ a)", "relative_intensity": 100, "raman_active": true, "kinetic_energy": "N 91%", "motion": "stretches Ta–N antisymmetrically"}, {"frequency_cm-1": 582, "symmetry": "A1 (∥ c)", "relative_intensity": 1, "raman_active": true, "kinetic_energy": "N 90%", "motion": "stretches Ta–N antisymmetrically"}, {"frequency_cm-1": 598, "symmetry": "A2", "relative_intensity": null, "raman_active": true, "kinetic_energy": "N 90%", "motion": "stretches Ta–N antisymmetrically"}, {"frequency_cm-1": 615, "symmetry": "A1 (∥ c)", "relative_intensity": 75, "raman_active": true, "kinetic_energy": "N 93%", "motion": "stretches Ta–N antisymmetrically"}, {"frequency_cm-1": 638, "symmetry": "B2 (∥ b)", "relative_intensity": 40, "raman_active": true, "kinetic_energy": "N 92%", "motion": "stretches Ta–N antisymmetrically"}, {"frequency_cm-1": 659, "symmetry": "B2 (∥ b)", "relative_intensity": 15, "raman_active": true, "kinetic_energy": "N 94%", "motion": "stretches Ta–N antisymmetrically"}, {"frequency_cm-1": 793, "symmetry": "A1 (∥ c)", "relative_intensity": 2, "raman_active": true, "kinetic_energy": "N 100%", "motion": "stretches Ta–N symmetrically"}, {"frequency_cm-1": 793, "symmetry": "B2 (∥ b)", "relative_intensity": 1, "raman_active": true, "kinetic_energy": "N 99%", "motion": "stretches Ta–N symmetrically"}]}, "ground_state": {"method": "r²SCAN", "program": "dft", "energy_above_hull_meV_per_atom": 18, "magnetic_order": "none"}, "notes_on_the_results": {"notes": ["The Born charges, as means over directions and each element's atoms, are 2.32 for Sr, 3.83 for La, 3.12 for Ta and −2.90 for N. A line's dipole needn't follow from the mean Born charges, since their principal values run from 2.91 to 4.36 for La, from 2.41 to 3.81 for Ta and from −4.58 to −1.73 for N."]}, "run_times": {"this_property": ["r²SCAN DFPT Γ-point phonons, permittivity and Born charges with their ground state (16 atoms, 48 k-points, further k-points of its own for the field's response): 42 s on 16 vCPUs (AMD EPYC)."]}}